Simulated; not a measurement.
{"formula": "TiFeGe", "space_group": "I4/mmm", "property": "Mössbauer parameters", "of": {"nucleus": "57Fe"}, "method": {"name": "r²SCAN", "program": "dft", "known_error": ""}, "notes": ["The parameters are for atoms at rest. Velocities are for the γ ray of 14.41 keV. The splitting has the sign of eQVzz, for the excited level's tabulated quadrupole moment Q of +160 mb (Stone, IAEA, INDC(NDS)-0833, 2021).", "The isomer shift is against α-iron, at room temperature, from the density at the nucleus by a straight line that is fitted to the measured shifts of 37 sites. A negative field opposes the moment. The field's orbital and dipolar parts are left out. It isn't given as a value for a metal that is under two thirds Fe or has a platinum metal, since in our tests it was 8 to 20 T too small in FeNi, FePt and FeRh, so a small one can even have the wrong sign.", "The gradients are those of the magnetic state, whose order, uneven filling of the orbitals or slight distortion can give a site a gradient or an asymmetry that the structure's symmetry forbids.", "The remaining notes are on the crystal's structure and ground state.", "r²SCAN puts the magnetic metals Cr, Fe and Co too low in energy beside many of their compounds, so one that has been made can seem unstable, most of all where that element is among its competing phases.", "r²SCAN can give a metal moments that are too large, or that the real one lacks, and can choose the wrong order."], "caution": "The crystal's structure or ground state is in some doubt; see the notes after the results.", "values": {"sites": {"Fe": {"isomer_shift_mm_per_s": 0.21, "quadrupole_splitting_mm_per_s": -0.45, "Vzz_1e21_V_per_m2": -2.63, "asymmetry": 0.47, "Vzz_axis": "at right angles to c", "contact_hyperfine_field_T": null, "spin_moment_in_atomic_sphere_μB": 2.74}}}, "structure": {"cell": {"a": 3.605, "c": 13.404}, "sites": [["Ti", "4e", 0, 0, 0.1712], ["Fe", "4c", 0, 0.5, 0], ["Ge", "4e", 0, 0, 0.3664]], "relaxed_in": "r²SCAN", "starting_structure": "a calculated one from the Alexandria database"}, "ground_state": {"method": "r²SCAN", "program": "dft", "energy_above_hull_meV_per_atom": 11, "magnetic_order": "ferromagnetic"}, "notes_on_the_results": {"notes": ["At Fe the calculation gives a contact hyperfine field of −10.4 T.", "By Löwdin's projections, Fe's d orbitals hold 6.72 electrons, and dxy + dx²−y² − (dxz + dyz)/2 − dz² is −0.08, with z along the axis of Vzz. These counts move charge from anions to cations, so they compare only between sites with like neighbours, and to about 0.03 electron. A positive imbalance makes Vzz more positive, but uneven p orbitals, which aren't counted, often outweigh it.", "The remaining notes are on the crystal's structure and ground state.", "The crystal lies 11 meV per atom above another structure of this formula, one from our own calculations in space group Pnma."]}, "run_times": {"this_property": ["r²SCAN single point with electric field gradients, 2 runs (6 atoms, spin-polarised): 38 s (2,352 k-points) and 90 s (4,608 k-points) on 16 vCPUs (Intel Xeon).", "r²SCAN single point (6 atoms, 1,024 k-points, spin-polarised): 99 s on 4 vCPUs (Intel Xeon).", "Together these used 41 vCPU-minutes."]}}